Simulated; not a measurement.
{"formula": "BaSb", "space_group": "P-62m", "property": "lattice thermal conductivity", "of": {"temperature_K": 300}, "method": {"name": "the phonons' Boltzmann equation with three-phonon, four-phonon and isotope scattering, and wave-like tunnelling between branches, on forces from r²SCAN+rVV10", "program": "The DFT code, phono3py 4.13 and FourPhonon 1.3, with our own scripts for the force constants", "known_error": "In our test of r²SCAN near 300 K on 44 crystals that are bonded in three dimensions, it lay typically 13% above single crystals' measured values and 50% above polycrystals', and one in ten was off by a factor of 2."}, "notes": ["The conductivity is a mean over directions, for the perfect lattice as it is at 0 K, whether or not that survives to this temperature.", "The force constants were fitted to the forces in 90 randomly displaced supercells, with Born charges found by perturbation theory with r²SCAN.", "The strongest bonds set the cubic forces' share, which says little of a loosely held atom.", "The carriers' medians are weighted by the heat that each mode carries, and that of the free path needn't be the product of the other two. These medians follow whichever modes still carry the heat, so more scattering can raise them.", "Branches are counted from the lowest at each wavevector.", "The phonons' mesh has 891 wavevectors, and a listed mode's share of the heat is that of all its equivalent wavevectors together. The modes nearest Γ also stand for the longer waves that the mesh misses, so their shares, and those of the lowest frequencies, depend on the mesh.", "Tunnelling between branches is in the conductivity, and is left out of the shares of the heat and of the medians.", "An element's sites are numbered in the order in which the structure lists them.", "Wavevectors q are in the reciprocal axes of the conventional cell.", "The values leave out spin–orbit coupling.", "The remaining notes are on the crystal's structure and ground state.", "With spin–orbit coupling a gap in r²SCAN+rVV10 is usually too narrow, so it needn't be nearer the real one than the gap without."], "caution": "The crystal's structure or ground state is in some doubt; see the notes after the results.", "structure": {"cell": {"a": 9.282, "c": 6.895}, "sites": [["Ba", "3f", 0.3137, 0, 0], ["Ba", "3g", 0.6482, 0, 0.5], ["Sb", "2e", 0, 0, 0.2925], ["Sb", "4h", "1/3", "2/3", 0.2125]], "relaxed_in": "r²SCAN+rVV10", "starting_structure": "a calculated one from the Open Quantum Materials Database"}, "values": {"conductivity_W_per_m_K": 2.2, "conductivity_by_axis_W_per_m_K": {"a": 2.2, "b": 2.2, "c": 2.1}, "isotopically_pure_conductivity_W_per_m_K": 2.2, "conductivity_in_100_nm_grains_W_per_m_K": 1.5, "conductivity_by_axis_within_one_100_nm_grain_W_per_m_K": {"a": 1.5, "b": 1.5, "c": 1.6}, "frequency_below_which_heat_is_carried_in_100_nm_grains_cm-1": {"50%": 42, "90%": 86}, "percent_of_heat_by_the_lowest_three_branches_in_100_nm_grains": 52, "lattice_thermal_diffusivity_mm2_per_s": 2.3, "isochoric_heat_capacity_MJ_per_m3_K": 0.95, "heat_carriers": {"median_free_path_nm": 27, "median_speed_km_per_s": 1.6, "median_lifetime_ps": 15, "percent_of_heat_capacity_that_carries_half_the_heat": 2.3}, "frequency_below_which_heat_is_carried_cm-1": {"50%": 36, "90%": 76}, "percent_of_heat_by_frequency_cm-1": {"0 to 10": 9, "10 to 20": 16, "20 to 30": 16, "30 to 40": 14, "40 to 50": 16, "50 to 60": 9, "60 to 70": 6, "70 to 80": 4, "80 to 90": 4, "90 to 100": 3, "over 100": 2}, "percent_of_heat_by_branch": {"1": 25, "2": 13, "3": 26, "4": 5, "5": 4, "6": 3, "7 to 36": 25}, "modes_that_carry_the_most_heat": [{"branch": 3, "at": "q = (1/9, 0, 0)", "equivalent_wavevectors": 6, "frequency_cm-1": 14, "speed_km_per_s": 3.1, "lifetime_ps": 110, "percent_of_heat": 5.2}, {"branch": 1, "at": "q = (1/9, 0, 1/11)", "equivalent_wavevectors": 12, "frequency_cm-1": 10, "speed_km_per_s": 1.5, "lifetime_ps": 220, "percent_of_heat": 4.4}, {"branch": 1, "at": "q = (1/9, 0, 0)", "equivalent_wavevectors": 6, "frequency_cm-1": 7, "speed_km_per_s": 1.5, "lifetime_ps": 240, "percent_of_heat": 2.7}, {"branch": 3, "at": "q = (0, 0, 1/11)", "equivalent_wavevectors": 2, "frequency_cm-1": 13, "speed_km_per_s": 2.9, "lifetime_ps": 140, "percent_of_heat": 2.0}, {"branch": 3, "at": "q = (1/9, 0, 1/11)", "equivalent_wavevectors": 12, "frequency_cm-1": 21, "speed_km_per_s": 3.2, "lifetime_ps": 23, "percent_of_heat": 2.0}, {"branch": 3, "at": "q = (1/9, 1/9, 0)", "equivalent_wavevectors": 6, "frequency_cm-1": 25, "speed_km_per_s": 3.1, "lifetime_ps": 44, "percent_of_heat": 1.5}, {"branch": 3, "at": "q = (2/9, 1/9, 1/11)", "equivalent_wavevectors": 24, "frequency_cm-1": 41, "speed_km_per_s": 2.9, "lifetime_ps": 14, "percent_of_heat": 1.4}, {"branch": 3, "at": "q = (2/9, 1/9, 0)", "equivalent_wavevectors": 12, "frequency_cm-1": 38, "speed_km_per_s": 2.9, "lifetime_ps": 25, "percent_of_heat": 1.3}], "heat_capacity_weighted_anharmonic_linewidth_percent_of_frequency": 1.6, "cubic_forces_at_classical_thermal_displacements_percent_of_harmonic": 22, "four_phonon_percent_of_heat_carrying_phonons_scattering": 6, "tunnelling_percent_of_conductivity": 7}, "ground_state": {"method": "r²SCAN+rVV10", "program": "dft", "energy_above_hull_meV_per_atom": 2, "magnetic_order": "none"}, "notes_on_the_results": {"notes": ["The conductivity would be 6% higher without four-phonon scattering, and 1% higher in the relaxation-time approximation.", "Our own correction for the longest sound waves, which phono3py's mesh samples poorly, gives 8% of the conductivity.", "The grains' walls are taken to scatter every phonon. The conductivity in grains includes 0.15 W/(m K) of tunnelling, which was calculated again with the walls' scattering added to the modes' widths. The values by axis within one grain include tunnelling.", "Tunnelling isn't calculated again for the mean values without four-phonon scattering and with one isotope of each element, but is held at 0.15 W/(m K).", "By the fitted force constants, the lowest optical mode at Γ is 57 cm⁻¹, with 51% of its kinetic energy on Ba (48% on Ba1) and 49% on Sb (27% on Sb1 and 21% on Sb2); and the lowest mode of the waves that double the cell, at M, is 34 cm⁻¹, moving the atoms mostly perpendicular to c, with 51% of its kinetic energy on Sb (48% on Sb2) and 49% on Ba (26% on Ba1 and 23% on Ba2). Under 40 cm⁻¹ the fit can be off by tens of cm⁻¹, and can hide a weak instability. A mode can be low because its atoms are heavy, so these shares needn't show which atom is held most loosely.", "A separate calculation of its harmonic spectrum, by frozen waves, found no imaginary mode at its own wavevectors.", "The remaining notes are on the crystal's structure and ground state.", "In r²SCAN+rVV10, a gap as narrow as this crystal's is often half the real one, or less."]}, "run_times": {"this_property": ["Drawing of randomly displaced supercells: 1 s on 4 vCPUs (AMD EPYC).", "r²SCAN+rVV10 single point, 94 runs: from 18 s (36 atoms, 18 k-points) to 80 s (48 atoms, 12 k-points) on 16 vCPUs, summing to 72 min.", "r²SCAN DFPT permittivity and Born charges with their ground state (12 atoms, 80 k-points, 112-point k-mesh for the density and further k-points of its own for the field's response): 2.2 min on 16 vCPUs (AMD EPYC).", "phono3py and FourPhonon, phonon Boltzmann transport with three-phonon scattering and randomly sampled four-phonon processes, after a fit of force constants to given forces (12 atoms, 891 three-phonon q-points): 3.9 min on 16 vCPUs (AMD EPYC).", "Together these used 21 vCPU-hours."]}}